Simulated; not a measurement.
{"formula": "ScZrTi", "space_group": "P-6m2", "property": "relaxed structure and formation energy", "method": {"name": "r²SCAN", "program": "dft", "known_error": "On alloys and other crystals with few anions or none in our tests, it missed measured formation enthalpies by 0.05 eV per atom and volumes by 1.5% on average. Its competing phases and elements may have used any of our builds. Put on one zero, their energies agreed within 0.13 meV per atom in nine of ten, but about one magnetic run in fifty ended in another state."}, "notes": ["A learned potential took the relaxation's first steps, and DFT finished it. No distortion of lower symmetry was looked for, except any that an order of spins or orbitals brings, so the crystal may be unstable against one.", "The hull is built from a list of measured and predicted phases of these elements, in the same method. Most of those were relaxed by a learned potential and then loosely by DFT, which in a few left the potential's cell as it was.", "In our tests the cohesive energies of 22 transition metals missed by 0.4 eV per atom on average, and a compound carries its elements' errors in proportion.", "The states at the Fermi level are averaged over about 0.1 eV.", "Our list of phases has no other structure of this formula, so none was compared.", "r²SCAN can give a metal moments that are too large, or that the real one lacks, and can choose the wrong order."], "structure": {"cell": {"a": 4.886, "c": 3.106}, "sites": [["Sc", "1a", 0, 0, 0], ["Zr", "1d", "1/3", "2/3", 0.5], ["Ti", "1e", "2/3", "1/3", 0]], "relaxed_in": "r²SCAN", "before_relaxation": {"source": "a calculated one from the Alexandria database", "space_group": "P-6m2", "cell": {"a": 4.85, "c": 3.122}, "sites": [["Sc", "1a", 0, 0, 0], ["Zr", "1d", "1/3", "2/3", 0.5], ["Ti", "1e", "2/3", "1/3", 0]]}}, "values": {"formation_energy_eV_per_atom": 0.075, "energy_above_hull_meV_per_atom": 83, "cohesive_energy_eV_per_atom": 4.73, "band_gap_eV": 0.0, "states_at_fermi_level_per_eV_per_atom": 0.96, "unenhanced_sommerfeld_coefficient_mJ_per_K2_per_mol_of_atoms": 2.26, "density_g_per_cm3": 4.76, "volume_Å3_per_atom": 21.41, "magnetic_order": "ferromagnetic", "kind_of_order_is_decided_in_this_method": true, "net_moment_μB_per_formula_unit": 0.49, "dimensions_of_bonding": 3, "is_polar": false, "nearest_neighbours_Å": {"Sc–Ti": 2.82, "Zr–Zr": 3.11}, "neighbours": {"Sc": "3 Ti at 2.82 Å, 2 Sc at 3.11 Å and 6 Zr at 3.22 Å", "Zr": "2 Zr at 3.11 Å, 6 Sc at 3.22 Å and 6 Ti at 3.22 Å", "Ti": "3 Sc at 2.82 Å, 2 Ti at 3.11 Å and 6 Zr at 3.22 Å"}, "lowest_mixture_of_other_formulas": [{"formula": "ScZr8", "space_group": "P6/mmm", "share_of_atoms": 0.375, "formation_energy_eV_per_atom": -0.02, "structure_is_by_analogy": true}, {"formula": "Ti", "share_of_atoms": 0.333}, {"formula": "Sc", "share_of_atoms": 0.292}], "energy_above_that_mixture_meV_per_atom": 83}, "notes_on_the_results": {"notes": ["The formation energy is relative to hcp Sc (ferromagnetic in r²SCAN, unlike the real metal; the moments lower that metal by about 40 meV per Sc atom), ω-Zr (lower in r²SCAN than its usual form) and ω-Ti (lower in r²SCAN than its usual form)."]}, "run_times": {"relaxation_and_ground_state": ["The learned potential PET-MAD, first guess at the structure, which DFT may not use (3 atoms): 14 s on 4 vCPUs (AMD EPYC).", "r²SCAN single point, 8 runs: from 7 s (3 atoms, 539 k-points, light settings) to 56 s (12 atoms, 147 k-points, spin-polarised, light settings) on 4 vCPUs (Intel Xeon), summing to 2.6 min.", "r²SCAN single point, 3 runs (spin-polarised): from 23 s (6 atoms, 2,352 k-points) to 74 s (12 atoms, 1,176 k-points) on 16 vCPUs, summing to 2.6 min.", "r²SCAN relaxation, 2 runs (3 atoms, 768 k-points, 5 steps): 15 s and 35 s (spin-polarised) on 4 vCPUs (Intel Xeon).", "r²SCAN relaxation, 5 runs: from 13 s (3 atoms, 4,704 k-points, 4 steps) to 30 s (12 atoms, 192 k-points, spin-polarised, 4 steps) on 16 vCPUs (Intel Xeon), summing to 1.8 min.", "r²SCAN single point, 2 runs (6 atoms, spin-polarised, light settings): 89 s (294 k-points) and 95 s (384 k-points) on 4 vCPUs (Intel Xeon).", "r²SCAN single point with band energies (3 atoms, 4,704 k-points, bands at 282 k-points, spin-polarised): 25 s on 16 vCPUs (Intel Xeon).", "Together these used 1.7 vCPU-hours."]}}